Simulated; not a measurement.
{"formula": "Ni3Zn5", "space_group": "I4/mmm", "property": "optical response and colour of a metal", "method": {"name": "r²SCAN", "program": "dft", "known_error": "In our tests on 21 metals, its reflectance near 633 nm missed the measured one by 4 percentage points in the median, but by 19 to 28 in copper, TiN and AuAl₂, and in an earlier test by 38 in VN."}, "notes": ["The spectrum is that of independent particles, without local fields or spin–orbit coupling. The free electrons' damping isn't calculated, but taken as 0.1 eV. The transitions between bands are smeared by 0.1 eV, and their lifetimes, which would smooth peaks and dips, are left out.", "A reflectance is a flat surface's at normal incidence, and the colour is that of its mirror reflection in daylight. They and ε are means over polarisations. The film is free-standing and has that mean ε, and the sunlight is AM1.5G. The sphere is far smaller than the wavelength, and a value for a range is a mean over photon energy. The dip is the lowest clear local minimum from 390 to 750 nm, and its place is only rough.", "The lowest plasmon is taken as the first energy at which ε₁ rises through zero with an ε₂ under 2, or under 5 if that zero is sharp. The strongest peak of energy loss can lie far higher. Over 8 eV ε₁ often grazes zero, so the plasmon can be many eV wide, and another zero could have counted. Its energy hasn't been tested against measurement."], "values": {"unscreened_plasma_energy_of_free_electrons_eV": 5.26, "least_unscreened_plasma_energy_over_polarisations_eV": 5.17, "polarisation_of_plasmon_and_onset": "none, as they are those of the mean ε", "lowest_plasmon_eV": 13.93, "interband_onset_eV": null, "reflectance_percent": {"450 nm": 44, "550 nm": 47, "633 nm": 59, "650 nm": 61}, "permittivity_at_633_nm": {"ε1": -7.1, "ε2": 11}, "dip_in_reflectance": {"wavelength_nm": 500, "reflectance_percent": 40}, "interband_ε2": {"0.5 eV": 130, "0.75 eV": 83, "1 eV": 32, "1.25 eV": 18, "1.5 eV": 15, "2 eV": 11, "3 eV": 13, "5 eV": 9.3}, "plasmonic_quality_−ε1/ε2_at_633_nm": 0.62, "colour_CIELAB": {"L*": 75, "a*": 10, "b*": 5, "C*": 11}, "sunlight_absorbed_by_an_opaque_piece_percent": 34, "daylight_through_a_10_nm_film_percent": 40, "width_of_hyperbolic_range_eV": 0.0, "absorption_of_a_small_sphere_in_water_um2_per_um3": {"400 to 700 nm": 19, "700 to 1350 nm": 4.6}, "mean_interband_ε2_from_800_to_2500_nm": 51}, "structure": {"cell": {"a": 3.707, "c": 14.089}, "sites": [["Ni", "2a", 0, 0, 0], ["Ni", "4e", 0, 0, 0.2481], ["Zn", "2b", 0, 0, 0.5], ["Zn", "8g", 0, 0.5, 0.1314]], "relaxed_in": "r²SCAN", "starting_structure": "a calculated one from the Alexandria database"}, "ground_state": {"method": "r²SCAN", "program": "dft", "energy_above_hull_meV_per_atom": 23, "magnetic_order": "none"}, "notes_on_the_results": {"notes": ["The free electrons' plasma energy is 5.26 eV (5.2 across c and 5.4 along c). The mean ε₁ first rises through zero at 2.37 eV, but with an ε₂ of 9.3 that is too damped to count as a plasmon. The lowest zero that is sharp, or has little loss, is the plasmon at 13.93 eV.", "Up to 8 eV, the mean ε₂ of the transitions between bands has local peaks of 20 at 3.5 eV and 9.4 at 5.0 eV. It is already over 1 at 0.3 eV, the lowest energy that is looked at, so no onset is given. A clear window, in which it stays under 1 just above the plasmon, is looked for only where the plasmon lies under 5 eV.", "At 633 nm, by axis, ε is −4.6 + 10i across c and −12 + 14i along c. Depending on the polarisation, it reflects 54% across c and 69% along c, a contrast of 15 points.", "Between 0.5 and 5 eV, a small sphere of it in water absorbs with its most prominent peak at 4.48 eV, where its cross-section for each volume is 69 μm² per μm³ and ε is −3.3 + 6.9i for the polarisation that absorbs most. The sphere's plasmon needs ε₁ near −3.5 and a small ε₂.", "From 2.27 eV to 3.38 eV, ε₁ is negative for one polarisation and positive for another. But to count as hyperbolic it has to be larger in size than ε₂ in both, and no such range is 0.05 eV wide. Within that stretch it comes nearest at 2.41 eV, where ε is 2.7 + 8.9i across c and −3.2 + 10i along c."]}, "run_times": {"this_property": ["r²SCAN single point with independent-particle optics (8 atoms, 576 k-points, 106 bands, k·p interpolation between the k-points): 75 s on 4 vCPUs (AMD EPYC)."]}}